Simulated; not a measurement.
{"fragment": "W(CH3)6", "formula": "WC6H18", "covered_by": "W*, 23 in the cell, or 18.5 a nm²", "face": "tetragonal WSi₂(112)", "about": "Part of a network of reactions for the thermal atomic layer deposition of WSi2 on itself. The slab was cut from the crystal at rev-vdW-DF2's lattice (a = 3.226, c = 7.858 Å), and is 8.4 Å thick, with its lowest 57% of atoms held and Si outermost. In rev-vdW-DF2 it had the lowest surface energy of 19 endings of 9 low-index faces that aren't polar, each in its smallest cell, at chemical potentials midway between those of the film's equilibria with its two neighbouring solids. In rev-vdW-DF2's tests of this slab with Cl, CO and an adatom, a finer k-mesh than the energies' moved an energy of adsorption by up to 0.005 eV (0.3%), a wider cell (where the site was the same) by 0.04 eV (2.4%), and more held layers by 0.09 eV (5.5%), where the percentages are of those energies' mean size. Its outer atoms shift off their symmetric places, in patterns that lie within 0.02 eV a cell of one another. The film is taken to be this form of the crystal, though it may grow in another, or be amorphous.", "method": "Plane-wave PAW DFT in our DFT code. rev-vdW-DF2 made the structures and vibrations, from starts that learned potentials proposed, and r²SCAN+rVV10, optB88-vdW and RPBE are single points on those structures. optB88-vdW is close kin to rev-vdW-DF2, so their agreement shows little. RPBE has no dispersion, so it binds large fragments too weakly, to the slab and to each other. A star marks what is adsorbed. Energies are electronic, with no zero-point energy unless they say so. PET-MAD ran with D3 dispersion. The slab is W24Si60, with its lowest 48 atoms held, in a cell of 1.24 nm² by 30 Å, with a dipole correction. Its k-mesh is 2×2 shifted for structures and 3×3 for energies, which are extrapolated from a Gaussian smearing of 0.2 eV. Each energy had a search for lower electronic states. rev-vdW-DF2's also tested for a magnet, and the other methods have spin only where it found one. In a bond or a structure the slab's atoms are marked (s) and the layer's (l), and z is from the slab's highest atom under the layer alone. Atoms count as bonded within 1.22 times the sum of their covalent radii plus 0.1 Å, and hollows of different stacking aren't told apart. Wavenumbers are with the slab held still, so by the reduced mass the stretch of a bond to one of its atoms is too low, by up to about half where that atom is much the lighter. The layer is held still too, so the stretch of a heavy atom's bond to one of its light atoms can be several times too low. The layer serves as the surface. Its atoms stay near their places in the lowest arrangement found in which all touch the slab, and none of the slab's moves by over about 1.8 Å. Each energy is taken against that layer alone. Whatever the equation names is added to the whole layer. Whether such a layer would form, or last at a process's temperature, isn't tested here.", "the_layer_alone_in_rev-vdW-DF2": {"copies_by_their_bonds": {"W to 1 Si": 8, "W to 5 Si and 2 W": 5, "W to 2 Si": 4, "W to 3 Si and 1 W": 3, "W to 2 Si and 1 W": 2, "W to 5 Si and 1 W": 1}, "contacts_of_bonding_length_between_copies": {"W–W": 73}}, "known_errors": ["Against 9 binding energies of H, O and small molecules on Ru, Rh and Ir, derived from measurements, the mean absolute error was 0.33 eV (29% of the mean size) in rev-vdW-DF2, 0.49 (43%) in r²SCAN+rVV10, 0.33 (29%) in optB88-vdW and 0.29 (25%) in RPBE. In rev-vdW-DF2, all of them were too strong. RPBE's error is mostly that of NH₃ and two alkanes, which it binds too weakly or not at all. In rev-vdW-DF2, 7 differences between them of over 0.2 eV (0.61 on average) were 25% off, and 100% had the right sign. So rev-vdW-DF2 missed our pass mark (0.2 eV and 25%, with differences under 50% off and 85% right in sign). Trends between faces are barely tested. No measured case had a halogen, a precursor or a large ligand, or was on Mo or a compound.", "In all 26 whole reactions that were checked against tabulated enthalpies (of metal halides, carbonyls and RuO₄), all four methods put the way from the gaseous precursor to the film too far uphill, by a mean 1.6 to 1.9 eV a molecule (47% to 57% of the mean size). Their spread doesn't show this error, and how it's shared among the steps is unknown.", "That check is of clean faces. Among spectators only two values were checked, water's binding among O on Ru and CO's barrier to burning among O on Rh (with 0.44 of a layer, against the measured 0.5), and the mean absolute error was 0.18 eV (20% of the mean size) in rev-vdW-DF2, 0.33 (37%) in r²SCAN+rVV10, 0.18 (21%) in optB88-vdW and 0.27 (30%) in RPBE. These are too few for a pass.", "A lower arrangement may exist. A fragment that is no step's reactant has seldom had such a start.", "Of 161 random states and tops on covered faces, a search twice as long from another seed found one lower by over 0.1 eV for 29 (18%), by 1.12 eV at most, and only a higher one for 25. It found one for 1 of the 2 that had none.", "In 14 random cases with no spin in the narrower cells, VASP's r²SCAN+rVV10 gave the saddles' heights over their two ends within 0.008 eV of this program's on average (1.0% of their mean size), and 0.04 eV at worst."], "search": "The learned potential PET-MAD relaxed 112 starts, and then 96 changes to the lowest. The starts brought the free molecule down onto the layer, so a lower form may lie behind a barrier. Another learned potential relaxed the lowest again, with more starts. DFT relaxed 6 of the proposed structures. The given state is from one that was taken from the path of a step.", "reaction": "W(CH3)6(g) → W(CH3)6*", "its_energy_eV": {"clean": {"rev-vdW-DF2": -0.59, "r²SCAN+rVV10": -0.6, "optB88-vdW": -0.73, "RPBE": 0.37}}, "in_rev-vdW-DF2": {"bonded": "W to 5 W; C to 1 W (×4); C to 2 W; H to 1 W (×3)", "bonded_on_the_clean_face": "no bond to the slab", "bonds_to_the_slab_Å": {"W1–W(l)": [2.59, 3.0, 3.07, 3.07, 3.11], "C2–W(l)": [2.2], "C6–W(l)": [2.35, 2.41], "H8–W(l)": [2.06], "C14–W(l)": [2.44], "H17–W(l)": [1.99], "C18–W(l)": [2.37], "H20–W(l)": [2.01], "C22–W(l)": [2.17]}, "own_bonds_Å": {"W1–C2": 2.52, "W1–H3": 1.98, "C2–H3": 1.16, "W1–C6": 2.42, "C6–H8": 1.15, "W1–C10": 2.28, "W1–C14": 2.26, "C14–H17": 1.17, "W1–C18": 2.26, "C18–H20": 1.16, "W1–C22": 2.53}, "bader_charge_e": -1.42, "bader_charges_e": {"W1": 1.3, "C2": -0.44, "C6": -0.53, "C10": -0.32, "C14": -0.47, "C18": -0.39, "C22": -0.55}, "work_function_eV": {"the_layer_alone": 4.53, "with_it": 4.17}, "wavenumbers_cm-1": "67 90 126 141 173 186 205 213 222 247 268 284 300 305 314 322 341 357 372 393 417 429 441 447 460 464 488 558 581 587 590 696 698 731 758 768 790 792 822 1179 1220 1237 1251 1258 1270 1279 1293 1316 1327 1355 1360 1409 1420 1425 1473 1482 1486 2167 2347 2377 2394 2607 2820 2864 2889 2897 2901 2948 2954 2962 2968 2976 2985 3021 3052", "structure_Å": "W1 0.00 0.00 4.15; C2 1.51 -2.01 4.26; H3 0.97 -1.43 5.11; H4 1.09 -3.03 4.37; H5 2.52 -2.01 4.71; C6 0.16 2.41 4.01; H7 0.12 2.35 5.10; H8 -0.65 3.19 3.75; H9 1.10 2.99 3.77; C10 0.08 0.22 6.42; H11 0.90 -0.34 6.90; H12 -0.85 -0.07 6.93; H13 0.25 1.28 6.68; C14 -2.00 0.98 4.54; H15 -1.90 1.54 5.48; H16 -2.72 0.15 4.70; H17 -2.71 1.70 3.94; C18 2.10 0.74 4.56; H19 2.09 1.54 5.32; H20 2.82 1.17 3.76; H21 2.71 -0.09 4.93; C22 -1.46 -1.99 4.67; H23 -2.56 -1.97 4.82; H24 -1.07 -1.37 5.50; H25 -1.08 -3.01 4.89; W(l) -0.61 -0.11 1.10; W(l) 1.54 -1.57 2.11; W(l) -1.54 1.96 2.35; W(l) 1.38 1.27 2.36; W(l) -1.59 -2.05 2.51"}, "notes": ["W(CH3)6* is bound differently on the clean face (no bond to the slab), so the two faces' values are of unlike states."], "doubts": ["Some of these results are doubtful; see the notes after them."], "notes_on_the_results": {"doubts": ["In rev-vdW-DF2 1 of 6 starts of W(CH3)6* didn't stay as they were. The lowest of those became W(CH3)5* + CH3*, 1.12 eV below the given state, which may be short-lived.", "On PET-MAD 12 of 112 starts of W(CH3)6* broke up, so it may split as it lands. Its state is only the lowest that stayed whole.", "The layer itself may not last. In rev-vdW-DF2 a structure of it in which a copy rose out of contact with the slab lay 0.14 eV lower, and was set aside."]}, "run_times": ["a search for a fragment's layers with the learned potential PET-MAD (112 atoms): 5,081 s on 16 vCPUs (AMD EPYC).", "anneals by molecular dynamics, and relaxations with a learned potential, and not DFT (107 atoms): 39 s on one shared H100.", "relaxations with a learned potential, and not DFT, 2 runs (107 to 132 atoms): 2 to 50 s each on one shared H100.", "rev-vdW-DF2 relaxation of a slab in our DFT code, 11 runs (107 to 132 atoms): 163 to 1,682 s each on 16 vCPUs (AMD EPYC, Intel Xeon).", "rev-vdW-DF2 single point on a slab in our DFT code, with a search for lower electronic states, 4 runs (107 to 132 atoms): 38 to 632 s each on 16 vCPUs (AMD EPYC).", "a search for a fragment's poses with the learned potential PET-MAD (132 atoms): 1,880 s on 16 vCPUs (Intel Xeon).", "r²SCAN+rVV10 single point on a slab in our DFT code, with a search for lower electronic states, 2 runs (107 to 132 atoms): 255 to 557 s each on 16 vCPUs (AMD EPYC, Intel Xeon).", "optB88-vdW single point on a slab in our DFT code, with a search for lower electronic states, 2 runs (107 to 132 atoms): 81 to 135 s each on 16 vCPUs (AMD EPYC, Intel Xeon).", "RPBE single point on a slab in our DFT code, with a search for lower electronic states, 2 runs (107 to 132 atoms): 64 to 72 s each on 16 vCPUs (AMD EPYC).", "rev-vdW-DF2 force constants of an adsorbate by finite differences in our DFT code, 5 runs (132 atoms): 595 to 715 s each on 16 vCPUs (AMD EPYC)."]}